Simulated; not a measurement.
{"formula": "Er2HfS5", "space_group": "Pnma", "property": "point defect", "of": {"defect": "interstitial S"}, "method": {"name": "HSE06 supercell at one k-point, with the atoms held where r²SCAN left them after a search in PBEsol, and corrected for its size", "program": "VASP 6.6.1, with our DFT code for the band gap and the permittivities, and pydefect 0.10.1 for the correction"}, "notes": ["Charges from +2 to −2 were calculated, in a supercell of 64 atoms whose images lie 10.5 Å apart. There, at one mean-value k-point, away from Γ, VASP relaxed 16 defect structures with PBEsol, and then, with r²SCAN, the best at each charge that the defect held. A relaxation stops, often at its first step in the second functional, once it is predicted to gain under 4 meV more in the first or 8 meV in the second, and that gain is counted. One that runs out of steps may have up to 50 meV left. The size correction (after Kumagai and Oba) uses a static permittivity of 16.8 to 19.1 by axis.", "Only its likeliest places were calculated, so a lower one may have been missed. Only the nearest neighbours are listed, so longer bonds may be left out.", "The remaining notes are on the crystal's structure and ground state.", "Er is calculated as trivalent, with its 4f electrons held in the core, so their moment and levels are left out. Its PAW file is pslibrary's, regenerated with an added f projector that was set by agreement with VASP.", "The gap in r²SCAN is typically 20 to 30% too narrow, by our tests.", "The ground state's values with spin–orbit coupling are our DFT code's without it, plus the changes that VASP finds in r²SCAN, since our DFT code can't add it with our PAW files that hold 4f electrons in the core."], "caution": "Some of these results are doubtful; see the notes after them.", "structure": {"cell": {"a": 11.498, "b": 7.657, "c": 7.207}, "sites": [["Er", "8d", 0.1793, 0.003, 0.0191], ["Hf", "4c", 0.4951, 0.25, 0.0757], ["S", "4c", 0.2078, 0.25, 0.3081], ["S", "4c", 0.3193, 0.25, 0.8299], ["S", "4c", 0.497, 0.25, 0.4485], ["S", "8d", 0.0956, 0.036, 0.6598]], "relaxed_in": "r²SCAN", "starting_structure": "a calculated one from the Materials Project"}, "values": {"host_band_gap_eV": 2.08, "stable_charges": null, "transition_levels": [{"charges": "+2/0", "above_valence_band_eV": null, "below_conduction_band_eV": null}, {"charges": "0/-2", "above_valence_band_eV": null, "below_conduction_band_eV": null}]}, "ground_state": {"method": "r²SCAN", "program": "our DFT code", "energy_above_hull_meV_per_atom": 25, "magnetic_order_without_4f_moments": "none"}, "notes_on_the_results": {"notes": ["VASP then ran HSE06 on four of the defect's structures and on the perfect cell, with the atoms held. Those are the states that were stable in r²SCAN or might become so, and the hybrid hasn't tested any other charge. The valence-band top is the perfect cell's highest level, moved by r²SCAN's step from its k-point to the true top, and the gap of 2.1 eV is HSE06's by our DFT code. These values leave out spin–orbit coupling, which narrows the ground state's gap by 0.05 eV. The 4f electrons of Er are held in the core, so any band edge, level or trapping that they would bring is left out.", "As the Fermi level rises through the gap, the defect's charge seems to go from +2 to 0, then −2. (+2/0) isn't settled, and came out 0.56 eV above the valence-band top and 1.51 eV below the conduction-band bottom. It takes more than one electron at once (negative U), and there the charge +1 lies 0.40 eV higher. (0/−2) isn't settled: at a charge of −1, the search for a trapped hole found only one that has at most a quarter of its orbital on any one atom, and whose depth this method can't give. Such a carrier can still be a small polaron that one atom shares with its neighbours. By r²SCAN or r²SCAN+rVV10, with the self-interaction taken out, most that we examined had over two thirds of their orbital on seven atoms. Whatever that state's energy, the charges 0 and −2 cross 1.91 eV above the valence-band top and 0.17 eV below the conduction-band bottom. The charge of 0 may not be stable at all, since the state at a charge of −1 may lie lower.", "Counting from the valence-band top, the study from r²SCAN's energies, in the same gap, has (+2/0) at 0.57 eV; (0/−2) unsettled at 1.93 eV.", "At a charge of −2, it has 2 Hf at 2.52 Å, 2 Er at 2.52 to 2.66 Å and 4 S at 2.58 to 2.81 Å. At a charge of 0, it has 1 S at 2.03 Å, and one S atom has moved 1.0 Å away from it. At a charge of +2, it has 3 S at 2.09 to 2.51 Å, and 2 S atoms have moved 0.6 to 0.7 Å off their sites."], "on_the_method": {"known_error": "This sort of defect wasn't checked systematically, but donors' levels deeper than 0.1 eV were 0.3 eV from measured ones on average, and anion vacancies' 0.5 eV."}}, "run_times": {"this_property": ["Our DFT code, r²SCAN single point (32 atoms, 18 k-points): 33 s on 4 vCPUs (Intel Xeon).", "Our DFT code, HSE06 single point (32 atoms, 18 k-points): 3.0 min on 32 vCPUs (Intel Xeon).", "Our DFT code, r²SCAN single point with band energies (32 atoms, 32 k-points, bands at 4 k-points): 16 s on 16 vCPUs (AMD EPYC).", "Our DFT code, r²SCAN DFPT Γ-point phonons, permittivity and Born charges with their ground state (32 atoms, 24 k-points, 144-point k-mesh for the field's response in a reduced basis): 31 min on 16 vCPUs (AMD EPYC).", "pydefect, finite-size charge corrections, 27 runs: 2 to 6 s each on 4 vCPUs, summing to 84 s.", "Its runs, timed or not, include those on the perfect crystal, and the semilocal search for the defect's structures."]}}